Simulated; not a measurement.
{"formula": "ZnSeO4·H2O", "space_group": "C2/c", "property": "electric field gradients and quadrupole couplings", "method": {"name": "r²SCAN", "program": "dft", "known_error": "In our tests on 74 crystals, 83 quadrupole couplings of various elements lay typically 10% from the measured ones, and within 25% four times in five, though small ones can be far off."}, "notes": ["The gradients are for atoms at rest. Vzz is the tensor's principal value of largest size. A coupling is the size of eQVzz/h, for the isotope's tabulated quadrupole moment Q (Stone, IAEA, INDC(NDS)-0833, 2021). A site's number counts its element's sites in the structure's order.", "Our tests had no ²H. Where water or a CH₃, NH₃ or NH₄ group turns, a measured coupling is an average, and can be far smaller.", "The remaining notes are on the crystal's structure and ground state.", "The gap in r²SCAN is typically 20 to 30% too narrow, by our tests."], "caution": "Some of these results are doubtful; see the notes after them.", "structure": {"cell": {"a": 6.997, "b": 8.063, "c": 7.62, "beta": 116.27}, "sites": [["Zn", "4c", 0.25, 0.25, 0], ["H", "8f", 0.081, 0.0485, 0.7025], ["Se", "4e", 0, 0.4149, 0.25], ["O", "4e", 0, 0.8788, 0.25], ["O", "8f", 0.0124, 0.3002, 0.078], ["O", "8f", 0.2158, 0.467, 0.8456]], "relaxed_in": "r²SCAN", "starting_structure": "a calculated one from the Materials Project"}, "values": {"sites": {"Zn": {"Vzz_1e21_V_per_m2": 3.52, "asymmetry": 0.15, "Vzz_axis": "towards a neighbouring O", "isotope": "67Zn", "quadrupole_coupling_size_MHz": 10.4, "highest_NQR_line_MHz": 3.1}, "H": {"Vzz_1e21_V_per_m2": 3.1, "asymmetry": 0.08, "isotope": "2H", "quadrupole_coupling_size_MHz": 0.215, "highest_NQR_line_MHz": 0.165}, "Se": {"Vzz_1e21_V_per_m2": -2.08, "asymmetry": 0.78}, "O1": {"Vzz_1e21_V_per_m2": -9.77, "asymmetry": 0.99, "isotope": "17O", "quadrupole_coupling_size_MHz": 6.05, "highest_NQR_line_MHz": 1.6}, "O2": {"Vzz_1e21_V_per_m2": 17.9, "asymmetry": 0.17, "isotope": "17O", "quadrupole_coupling_size_MHz": 11.1, "highest_NQR_line_MHz": 3.3}, "O3": {"Vzz_1e21_V_per_m2": 17.2, "asymmetry": 0.31, "isotope": "17O", "quadrupole_coupling_size_MHz": 10.7, "highest_NQR_line_MHz": 3.14}}}, "ground_state": {"method": "r²SCAN", "program": "dft", "energy_above_hull_meV_per_atom": 0, "magnetic_order": "none"}, "notes_on_the_results": {"notes": ["Where the asymmetry is near 1, Vzz's sign and axis say little."]}, "run_times": {"this_property": ["r²SCAN single point with electric field gradients (18 atoms, 243 k-points): 8 s on 16 vCPUs (AMD EPYC)."]}}